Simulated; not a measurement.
{"material": "amorphous SiO₂/largely crystalline HfO₂ with an oxide layer of 75% Sc and 25% Sm", "family": "dipole layers between amorphous silica and largely crystalline hafnia", "design": {"dopant": "Sm", "codopant": "Sc", "share": 75}, "added_cations_1e14_per_cm2": {"Sc": 5.44, "Sm": 1.81}, "method": "Learned potentials made this structure. NEP89 quenched the two films, and PET-MAD relaxed them, and then, with every mass set to 25 u, melted the middle of the stack at 5000 K, held it at 3200 K for 4.5 ps, cooled it to 1400 K in 9 ps and then to 100 K, and relaxed it. r²SCAN in our DFT code at 500 eV (PAW, Γ point, dipole correction) then relaxed it for up to 12 steps, towards 0.12 eV/Å. Atoms tagged 0 stayed where the potentials put them, and those tagged 2 moved as one body. The undoped stacks' and crystalline oxides' values were calculated beforehand in our DFT code, with the same PAW files. A threshold shift is the vacuum step of a blank, which is the same stack with a layer of HfO₂, less this stack's. The learned potential is poor for open 4f shells, so it melted Y in place of Sm, and only the DFT relaxation tells the two apart. There Sm is trivalent, with its 4f electrons held in the core, so their levels are left out of the gap.", "check_against_measurements": "This method missed its check: for six elements, differences between mean shifts were 0.32 V off, where 0.25 was allowed and predicting no change gives 0.44. That supports a large change's direction, and not its size. The other quantities are unchecked. Measured with Sc alone, in other stacks: −0.05 V for a whole film of its oxide, with fixed charge taken out (Adachi et al., ECS Transactions 11(4), 157, 2007). No measured shift was compared for Sm.", "limits": "There is no silicon channel, gate metal or fixed charge, and the layer was put at the interface by hand. The potentials have no explicit long-range electrostatics. PET-MAD's energies favour large dipoles more than r²SCAN's do, so it probably exaggerates differences between layers. The slab's free faces can set its gap. The melt's height is fixed by an assumed volume for each oxide, which the added thickness mostly repeats.", "note": "This is one small glass. Its step scatters from glass to glass by 0.6 to 1.2 V, depending on the layer, so only the mean of many is a prediction. A state's shares are as our DFT code divides it among the atoms, and another division would give other shares.", "caution": "Some of these results are doubtful; see the notes after them.", "zero_of_the_shifts": "The blank only adds HfO₂ to HfO₂, which should shift nothing, yet its vacuum step lies 0.26 ± 0.05 V from that of the stack with no layer, for an unknown cause. So the zero of these shifts is unsure by about that much, and those from the blank were mostly more negative than the measured ones. This layer's mean shift is negative from the blank and positive from the stack with no layer, so the calculation doesn't show which way it moves a threshold.", "threshold_shift_of_all_cells_V": {"mean": -0.193, "standard_error": 0.064, "cells": 128, "mean_from_the_stack_with_no_layer": 0.072}, "r2SCAN": {"vacuum_step_hafnia_less_silica_eV": -0.807, "slab_gap_eV": 3.966, "highest_filled_state_shares": {"Si": 0.0, "O": 0.94, "Hf": 0.04, "Sc": 0.02, "Sm": 0.0}, "lowest_empty_state_shares": {"Si": 0.0, "O": 0.4, "Hf": 0.59, "Sc": 0.01, "Sm": 0.0}, "threshold_shift_V": -0.721, "largest_force_left_eV_per_angstrom": 0.172, "dopants": {"Sc": {"effective_coordination_number": 4.7, "oxygen_bond_angstrom": 2.052, "share_of_its_oxygens_on_Si": 0.4, "share_of_its_oxygens_on_Hf": 0.65}, "Sm": {"effective_coordination_number": 6.11, "oxygen_bond_angstrom": 2.337, "share_of_its_oxygens_on_Si": 0.31, "share_of_its_oxygens_on_Hf": 0.69}}, "Si_O_Si_bridges": 41, "oxygens_on_one_Si": 14, "O_O_bonds": 0}, "structure_from_the_learned_potentials": {"cell_angstrom": [10.5, 10.5, 29.0], "elements": "Si O O O O O O O O O Si O Si O O Si Si Si O O O O Si O O O O O Si O O Si O O O Si Si O O O O O O O O Si O Si O O Si Si Si O Si Si Si Si O O Si O O Si O O O Si O O Si O O O Hf Hf Hf O O Hf Hf O O O O Hf O O O Hf O O Hf O O O Hf O O Hf Hf Hf O Hf O O O O Hf O Hf O O O Hf Hf O O O O Hf O Hf O Hf O O O O Hf O O O O O O O Hf O O O O Hf Hf O O Sc O O Sc Sm O O O Sc O Sc O O O Sc Sc Sm O", "tags": "10111111100010110000100100100100111111000100100010111111100011001100011121121111111122221112121212122121122122222111212221212212122211211121122211111111111111111111", "positions_angstrom": [[7.207, 2.174, 13.569], [1.604, 3.578, 8.736], [9.054, 1.342, 10.045], [0.933, 2.328, 10.879], [6.051, 2.939, 12.742], [7.834, 9.57, 9.809], [7.039, 0.795, 11.48], [5.727, 4.692, 10.592], [5.107, 9.711, 10.717], [5.848, 6.997, 9.099], [1.526, 3.075, 7.203], [8.261, 9.441, 5.472], [8.661, 1.033, 11.62], [1.726, 1.472, 7.138], [9.867, 6.625, 11.906], [9.949, 6.374, 10.308], [8.939, 3.014, 6.118], [4.393, 4.19, 7.145], [9.164, 0.213, 7.595], [5.529, 4.785, 6.087], [3.031, 0.795, 10.254], [5.599, 0.946, 6.301], [9.341, 0.075, 5.978], [6.898, 8.808, 12.198], [7.541, 5.536, 7.656], [2.897, 3.779, 6.54], [9.93, 3.453, 16.504], [0.413, 10.182, 5.716], [8.28, 0.438, 8.916], [6.479, 5.85, 15.722], [4.138, 5.215, 8.378], [7.196, 8.347, 6.104], [10.266, 4.805, 10.022], [7.471, 7.611, 14.199], [0.701, 10.129, 10.322], [1.593, 0.829, 11.067], [1.303, 8.883, 9.471], [6.837, 0.695, 14.128], [1.435, 9.415, 7.956], [3.192, 10.084, 6.067], [8.231, 4.339, 5.415], [9.375, 10.247, 12.345], [5.116, 2.912, 7.841], [6.744, 0.899, 8.63], [8.449, 6.724, 9.794], [7.1, 5.345, 6.097], [7.702, 2.66, 7.142], [7.386, 6.855, 8.6], [2.853, 8.704, 9.913], [7.171, 6.848, 5.416], [1.068, 3.822, 10.245], [4.874, 5.815, 9.706], [0.937, 4.195, 16.171], [8.622, 2.251, 12.708], [3.852, 9.974, 9.768], [6.281, 6.464, 14.181], [6.669, 9.802, 10.966], [1.708, 10.411, 6.699], [7.702, 8.119, 7.634], [9.097, 1.572, 5.326], [5.632, 4.394, 12.204], [4.127, 4.67, 12.71], [4.488, 10.1, 8.296], [6.295, 1.896, 7.439], [0.474, 7.488, 9.648], [1.676, 0.443, 12.612], [5.653, 8.899, 6.122], [4.717, 10.113, 6.687], [10.487, 3.394, 6.629], [1.918, 4.721, 11.308], [3.039, 5.679, 12.031], [3.818, 6.397, 10.78], [4.839, 6.109, 23.673], [8.716, 5.816, 17.55], [5.357, 6.098, 17.853], [6.278, 9.612, 22.147], [10.374, 2.487, 18.319], [1.74, 9.226, 15.386], [1.563, 8.079, 17.948], [7.75, 0.869, 19.465], [2.748, 8.09, 19.553], [6.436, 9.622, 19.945], [6.353, 1.026, 17.805], [6.704, 6.061, 19.938], [2.397, 6.111, 23.622], [1.028, 2.611, 22.141], [10.09, 9.611, 23.673], [5.163, 0.862, 21.855], [8.96, 1.117, 17.746], [8.276, 4.771, 19.55], [3.606, 9.925, 18.814], [10.412, 7.861, 21.859], [0.586, 9.664, 16.931], [5.164, 7.86, 21.86], [1.8, 6.168, 19.713], [10.413, 4.362, 21.857], [8.217, 7.462, 16.17], [2.397, 2.611, 23.615], [1.794, 3.493, 17.396], [8.944, 4.36, 23.25], [6.281, 2.611, 22.152], [8.109, 4.404, 16.159], [10.09, 6.11, 23.673], [7.876, 8.073, 19.623], [4.543, 7.526, 18.967], [5.163, 4.36, 21.859], [2.439, 0.859, 21.66], [4.628, 9.383, 15.604], [1.029, 6.112, 22.147], [2.398, 9.615, 23.62], [3.691, 4.358, 23.248], [7.648, 2.614, 23.629], [7.691, 4.356, 21.666], [1.14, 0.812, 17.961], [2.386, 4.142, 19.334], [0.182, 6.507, 18.257], [7.691, 0.866, 21.666], [1.17, 2.518, 20.0], [7.69, 7.861, 21.665], [4.838, 9.61, 23.671], [3.691, 0.859, 23.245], [0.007, 4.527, 18.903], [6.278, 6.11, 22.149], [4.212, 4.653, 18.617], [3.692, 7.859, 23.249], [7.648, 9.614, 23.62], [8.971, 5.746, 15.016], [2.441, 4.362, 21.661], [1.397, 9.578, 20.139], [8.943, 7.86, 23.249], [10.092, 2.609, 23.67], [10.412, 0.86, 21.855], [6.378, 2.456, 20.094], [4.039, 6.673, 16.51], [4.839, 2.608, 23.674], [3.6, 2.374, 19.34], [6.849, 4.207, 17.874], [2.399, 0.779, 19.569], [7.648, 6.112, 23.622], [8.941, 9.697, 19.546], [8.842, 2.733, 19.618], [2.441, 7.86, 21.665], [1.028, 9.611, 22.145], [8.944, 0.86, 23.25], [5.003, 7.392, 13.93], [7.353, 9.393, 15.977], [5.384, 2.795, 18.535], [6.888, 7.685, 17.777], [2.387, 6.638, 13.155], [8.046, 0.751, 16.02], [5.41, 9.472, 17.706], [9.311, 6.593, 19.841], [9.686, 8.198, 17.26], [10.096, 8.179, 14.063], [8.802, 8.241, 12.601], [1.179, 4.09, 14.617], [0.482, 10.023, 13.889], [0.862, 5.809, 16.454], [6.623, 5.413, 13.015], [9.962, 0.174, 15.499], [6.116, 9.31, 14.285], [3.402, 7.852, 15.144], [0.375, 6.014, 13.89], [7.539, 2.809, 15.054]]}, "structure_after_r2SCAN": {"cell_angstrom": [10.5, 10.5, 29.0], "elements": "Si O O O O O O O O O Si O Si O O Si Si Si O O O O Si O O O O O Si O O Si O O O Si Si O O O O O O O O Si O Si O O Si Si Si O Si Si Si Si O O Si O O Si O O O Si O O Si O O O Hf Hf Hf O O Hf Hf O O O O Hf O O O Hf O O Hf O O O Hf O O Hf Hf Hf O Hf O O O O Hf O Hf O O O Hf Hf O O O O Hf O Hf O Hf O O O O Hf O O O O O O O Hf O O O O Hf Hf O O Sc O O Sc Sm O O O Sc O Sc O O O Sc Sc Sm O", "tags": "10111111100010110000100100100100111111000100100010111111100011001100011121121111111122221112121212122121122122222111212221212212122211211121122211111111111111111111", "positions_angstrom": [[7.477, 2.541, 13.606], [1.604, 3.578, 8.736], [9.058, 1.386, 10.0], [0.889, 2.381, 10.865], [6.275, 3.32, 12.88], [7.834, 9.613, 9.859], [7.067, 0.938, 11.487], [5.806, 4.832, 10.659], [5.12, 9.838, 10.734], [5.848, 6.997, 9.099], [1.526, 3.075, 7.203], [8.261, 9.441, 5.472], [8.695, 1.166, 11.596], [1.726, 1.472, 7.138], [9.84, 6.881, 11.92], [9.951, 6.495, 10.346], [8.939, 3.014, 6.118], [4.393, 4.19, 7.145], [9.164, 0.213, 7.595], [5.529, 4.785, 6.087], [3.034, 0.891, 10.18], [5.599, 0.946, 6.301], [9.341, 0.075, 5.978], [6.906, 9.007, 12.29], [7.541, 5.536, 7.656], [2.897, 3.779, 6.54], [10.324, 3.863, 16.501], [0.413, 10.182, 5.716], [8.28, 0.438, 8.916], [6.587, 6.011, 15.849], [4.138, 5.215, 8.378], [7.196, 8.347, 6.104], [10.317, 4.919, 10.122], [7.448, 7.932, 14.366], [0.713, 10.201, 10.318], [1.615, 0.915, 11.021], [1.32, 8.943, 9.491], [7.093, 1.09, 14.192], [1.435, 9.415, 7.956], [3.192, 10.084, 6.067], [8.231, 4.339, 5.415], [9.397, 10.4, 12.383], [5.116, 2.912, 7.841], [6.744, 0.899, 8.63], [8.456, 6.741, 9.78], [7.1, 5.345, 6.097], [7.702, 2.66, 7.142], [7.386, 6.855, 8.6], [2.862, 8.792, 9.959], [7.171, 6.848, 5.416], [1.084, 3.872, 10.242], [4.902, 5.82, 9.682], [1.329, 4.577, 16.149], [8.761, 2.472, 12.575], [3.868, 10.049, 9.777], [6.26, 6.777, 14.415], [6.679, 9.939, 11.005], [1.708, 10.411, 6.699], [7.702, 8.119, 7.634], [9.097, 1.572, 5.326], [5.703, 4.706, 12.298], [4.16, 4.874, 12.714], [4.488, 10.1, 8.296], [6.295, 1.896, 7.439], [0.488, 7.555, 9.645], [1.78, 0.565, 12.562], [5.653, 8.899, 6.122], [4.717, 10.113, 6.687], [10.487, 3.394, 6.629], [2.046, 4.676, 11.255], [3.068, 5.775, 11.904], [3.813, 6.463, 10.645], [5.402, 6.566, 23.649], [9.202, 6.31, 17.376], [5.948, 6.612, 18.188], [6.841, 10.069, 22.122], [10.882, 2.915, 18.299], [1.875, 9.657, 15.402], [2.009, 8.554, 17.827], [8.316, 1.29, 19.472], [3.209, 8.499, 19.494], [7.014, 10.091, 19.897], [6.969, 1.532, 17.734], [7.258, 6.497, 19.94], [2.96, 6.568, 23.598], [1.59, 3.068, 22.117], [10.652, 10.067, 23.649], [5.726, 1.318, 21.831], [9.59, 1.379, 17.741], [8.845, 5.143, 19.575], [4.1, 10.298, 18.858], [10.975, 8.318, 21.834], [0.81, 10.24, 17.0], [5.727, 8.316, 21.836], [2.255, 6.57, 19.598], [10.976, 4.818, 21.833], [8.703, 7.912, 16.059], [2.96, 3.068, 23.59], [2.222, 3.998, 17.405], [9.506, 4.816, 23.226], [6.843, 3.067, 22.127], [8.415, 4.817, 16.177], [10.652, 6.567, 23.649], [8.506, 8.546, 19.595], [5.03, 7.785, 19.462], [5.726, 4.816, 21.835], [3.002, 1.315, 21.635], [4.858, 10.099, 15.614], [1.591, 6.568, 22.123], [2.96, 10.071, 23.596], [4.254, 4.815, 23.223], [8.211, 3.07, 23.605], [8.254, 4.813, 21.642], [1.712, 1.3, 17.909], [2.972, 4.57, 19.307], [0.625, 6.957, 18.161], [8.254, 1.323, 21.642], [1.712, 2.994, 19.96], [8.253, 8.317, 21.641], [5.401, 10.066, 23.646], [4.254, 1.316, 23.221], [0.335, 4.966, 18.832], [6.84, 6.566, 22.125], [4.728, 5.042, 18.473], [4.255, 8.316, 23.224], [8.211, 10.071, 23.596], [9.066, 6.09, 14.886], [3.004, 4.819, 21.636], [1.894, 10.024, 20.102], [9.505, 8.317, 23.225], [10.654, 3.066, 23.646], [10.975, 1.317, 21.831], [6.92, 2.883, 20.072], [4.753, 7.794, 17.033], [5.401, 3.065, 23.649], [4.151, 2.794, 19.312], [7.447, 4.621, 18.018], [2.923, 1.206, 19.542], [8.211, 6.568, 23.598], [9.543, 10.175, 19.658], [9.408, 3.09, 19.649], [3.003, 8.317, 21.64], [1.591, 10.068, 22.121], [9.506, 1.317, 23.225], [4.949, 7.701, 14.314], [7.682, 9.818, 15.96], [5.933, 3.216, 18.502], [7.433, 8.113, 17.834], [2.368, 6.876, 12.796], [8.365, 1.195, 16.051], [5.926, 9.857, 17.706], [9.85, 7.03, 19.793], [10.037, 8.69, 17.381], [10.051, 8.463, 14.312], [8.776, 8.422, 12.732], [1.58, 4.364, 14.609], [0.602, 10.262, 13.91], [1.244, 6.22, 16.318], [6.531, 5.864, 13.096], [10.228, 0.612, 15.453], [6.296, 9.739, 14.354], [3.644, 8.545, 15.636], [0.588, 6.235, 13.851], [7.985, 3.182, 15.034]]}, "notes_on_the_results": {"known_limit": "Where our DFT code holds a lanthanide's 4f shell in the core, it uses pslibrary's PAW files with an added f projector. That projector was set by agreement with VASP, so a repeat in VASP isn't wholly independent. "}, "run_times": ["melt and quench of 2 cells with the learned potential PET-MAD, 64 runs (164 atoms): 2,531 to 5,647 s each on 4 vCPUs (AMD EPYC, Intel Xeon).", "r²SCAN relaxation in our DFT code, 128 runs (164 atoms): 131 to 772 s each on 16 vCPUs (AMD EPYC, Intel Xeon).", "HSE06 single point in our DFT code, 4 runs (164 atoms): 539 to 1,003 s each on 16 vCPUs (AMD EPYC, Intel Xeon)."]}